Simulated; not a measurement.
{"formula": "C7H4Cu2N6", "space_group": "P2_12_12_1", "property": "refractive index and optical absorption", "method": {"name": "r²SCAN+rVV10 by independent particles, moved to HSE06's gap, without excitons, local fields, phonons or spin–orbit coupling", "program": "dft", "known_error": "In our tests on 54 crystals with direct gaps over 1.2 eV, it missed the refractive index measured below the gap by 3% on average, while Abbe numbers were about a quarter too high, and absorption near the edge was often only half the measured."}, "notes": ["Local fields, which are strong in a molecule or a molecular ion, would lower the index most along its bonds, and can halve the birefringence.", "The onsets share the error of HSE06's gap. In our tests on 80 compounds of Cu or Ag, HSE06 missed the measured gap by 0.35 eV on average, and was usually too narrow.", "Coordinates of k are in the reciprocal axes of the conventional cell.", "The remaining notes are on the crystal's structure and ground state.", "The gap in r²SCAN+rVV10 is typically 20 to 30% too narrow, by our tests."], "caution": "The crystal's structure or ground state is in some doubt; see the notes after the results.", "values": {"refractive_index_at_long_wavelengths": 1.97, "electronic_permittivity": 3.88, "refractive_index_at_589_nm": 2.06, "refractive_index_at_589_nm_by_polarisation": {"along a": 1.95, "along b": 2.1, "along c": 2.14}, "birefringence_at_long_wavelengths": 0.158, "birefringence_at_589_nm": 0.188, "abbe_number": 12, "onset_of_direct_absorption_at_1_per_μm_eV": 3.03, "onset_above_band_gap_eV": 0.0, "onset_of_direct_absorption_at_10_per_μm_eV": 3.43, "direct_absorption_at_589_nm_per_μm": 0, "efficiency_of_an_ideal_solar_cell_0.5_μm_thick_by_direct_absorption_percent": 3.8}, "structure": {"cell": {"a": 4.383, "b": 10.853, "c": 16.941}, "sites": [["Cu", "4a", 0.0308, 0.1314, 0.4648], ["Cu", "4a", 0.0381, 0.6953, 0.6793], ["C", "4a", 0.0493, 0.4829, 0.2854], ["C", "4a", 0.0494, 0.1398, 0.0922], ["C", "4a", 0.0784, 0.6388, 0.8604], ["C", "4a", 0.1473, 0.0816, 0.2203], ["C", "4a", 0.1493, 0.5425, 0.4186], ["C", "4a", 0.1438, 0.0778, 0.882], ["C", "4a", 0.2053, 0.4619, 0.3556], ["N", "4a", 0.0208, 0.2039, 0.7023], ["N", "4a", 0.0626, 0.1787, 0.5742], ["N", "4a", 0.1962, 0.1608, 0.1608], ["N", "4a", 0.2241, 0.2837, 0.6752], ["N", "4a", 0.2318, 1.0014, 0.416], ["N", "4a", 0.2504, 0.2691, 0.5987], ["H", "4a", 0.0771, 0.4236, 0.2343], ["H", "4a", 0.0952, 0.204, 0.0447], ["H", "4a", 0.2393, 0.4686, 0.9754], ["H", "4a", 0.2307, 0.9018, 0.7746]], "relaxed_in": "r²SCAN+rVV10", "starting_structure": "a measured one from the Crystallography Open Database"}, "ground_state": {"method": "r²SCAN+rVV10", "program": "dft", "energy_above_hull_meV_per_atom": 278, "magnetic_order": "none"}, "notes_on_the_results": {"notes": ["Every transition is moved up by 1.22 eV, which makes the least direct gap 3.03 eV, as in HSE06. That is also its band gap, to within 0.02 eV.", "The transition across r²SCAN+rVV10's least direct gap, at a point near k = (0.44, 0, 0), is weak: its Kane energy 2|p|²/m is 0.03 eV, as a mean over polarisations (0.06 along a, 0.00 along b and 0.03 along c). Several states lie at each end, and the Kane energy is summed over those at one end. The first transition at that point whose mean Kane energy is 1 eV or more lies 2.38 eV higher.", "Up to 10 eV, the mean ε₂, smoothed by 0.1 eV, has 6 peaks, of which the lowest in energy and the most prominent are 1.7 at 3.5 eV, 3.0 at 4.3 eV, 6.0 at 5.5 eV and 2.7 at 8.4 eV.", "Sunlight (AM1.5G) offers 1.7 mA/cm² above the band gap of 3.02 eV, of which a film 500 nm thick on a mirror, with no reflection at its front, absorbs 1.5. With only the radiative loss of a perfect absorber with that gap, a film's efficiency would be 3.8%.", "The remaining notes are on the crystal's structure and ground state.", "Its volume ends 5% smaller than in the measured structure from which it began."]}, "run_times": {"this_property": ["HSE06 single point with band energies (76 atoms, 10 k-points, bands at 10 k-points): 2.0 min on 32 vCPUs (Intel Xeon).", "r²SCAN+rVV10 single point with independent-particle optics (76 atoms, 20 k-points, 10-point k-mesh for the optics, 390 bands, k·p interpolation between the k-points): 96 s on 16 vCPUs (Intel Xeon).", "r²SCAN+rVV10 single point with independent-particle optics (76 atoms, 20 k-points, 1 k-point for the optics, 100 empty bands): 88 s on 16 vCPUs (Intel Xeon).", "Together these used 1.9 vCPU-hours."]}}